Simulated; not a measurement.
{"formula": "Ni3OF5", "space_group": "P1", "property": "band gap", "method": {"name": "HSE06, without phonons or spin–orbit coupling", "program": "dft", "known_error": "In our tests on 44 magnetic insulators of 3d metals, HSE06 missed the measured gap, mostly an edge of absorption, by 0.7 eV on average, and was usually too wide."}, "notes": ["Whether the gap is direct is judged in the zone of the magnetic cell, which is twice as large as the crystal's primitive cell and folds its bands.", "Excitations within a partly filled d shell can absorb light far below this gap.", "The remaining notes are on the crystal's structure and ground state.", "r²SCAN+U can choose the wrong magnetic order, or give one to a crystal that really has none."], "values": {"band_gap_eV": 2.86, "gap_type": "indirect", "least_direct_gap_eV": 2.89, "sizes_of_the_largest_moments_within_atomic_spheres_μB": {"Ni": 1.84, "O": 0.83}}, "structure": {"cell": {"a": 4.652, "b": 5.566, "c": 7.677, "alpha": 86.13, "beta": 90, "gamma": 90.03}, "sites": [["Ni", "1a", 0, 0, 0], ["Ni", "1a", 0, 0.6713, 0.3219], ["Ni", "1a", 0.5037, 0.4959, 0.9886], ["Ni", "1a", 0.512, 0.8402, 0.6576], ["Ni", "1a", 0.5253, 0.1594, 0.3291], ["Ni", "1a", 0.9984, 0.3237, 0.6537], ["O", "1a", 0.7041, 0.1272, 0.558], ["O", "1a", 0.8127, 0.961, 0.2259], ["F", "1a", 0.2026, 0.0323, 0.7651], ["F", "1a", 0.2043, 0.3657, 0.4215], ["F", "1a", 0.2064, 0.6982, 0.091], ["F", "1a", 0.3047, 0.8665, 0.4271], ["F", "1a", 0.3097, 0.5321, 0.7532], ["F", "1a", 0.3148, 0.1966, 0.0964], ["F", "1a", 0.704, 0.7953, 0.8912], ["F", "1a", 0.7044, 0.462, 0.2222], ["F", "1a", 0.8083, 0.6277, 0.5572], ["F", "1a", 0.8119, 0.2981, 0.8909]], "relaxed_in": "r²SCAN+U (U = 2.4 eV on Ni)", "starting_structure": "a calculated one from the Alexandria database"}, "ground_state": {"method": "r²SCAN+U", "program": "dft", "energy_above_hull_meV_per_atom": 68, "band_gap_eV": 1.34, "magnetic_order": "antiferromagnetic"}, "run_times": {"this_property": ["HSE06 single point with band energies (36 atoms, 3×3×3 k-mesh, bands at 8 k-points, spin-polarised): 3.1 min on 32 vCPUs (AMD EPYC)."]}}